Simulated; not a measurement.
{"material": "Ir₂P on GaN(0001)", "family": "contacts to nitride semiconductors", "design": {"semiconductor": "GaN", "face": "(0001)", "contact": "Ir2P"}, "name": "Ir₂P on GaN(0001)", "semiconductor": "GaN", "semiconductor_face": "(0001)", "contact": "Ir2P", "contact_structure": "relaxed from COD 1539075", "contact_space_group": "Fm-3m", "spin": "none, so any magnetic order is left out", "terminating_element": null, "segregated_element": null, "method": "Periodic cells of alternating semiconductor and contact, each with two interfaces and its own orientation of the contact, which takes the strain. The learned potential PET-MAD chose each cell's endings and arrangement. Our DFT code then relaxed all but the semiconductor's middle in r²SCAN (PAW, 480 eV). A barrier joins r²SCAN's Fermi level to the bulk's HSE06 band edges through the electrostatic potential in that middle, with spin–orbit coupling in the valence edge. It is the named face's, and the interface energy is the mean of that face's and the opposite one's. The interface energy is against the bulk semiconductor and the strained contact, whose strain energy is the learned potential's, at the chemical potentials given, which are in the middle of any range that is left free, and against the pure element for any added atoms. That with no reservoir has each cell at the potentials that favour it least, of those that the two crystals allow. A relaxation has settled once its forces are under 0.12 eV/Å and the next step promises under 0.03 eV, or once they are under 0.35 eV/Å and two steps have gained under 0.03 eV.", "check_against_measurements": {"summary": "This method failed its comparison with measurements on such contacts. Against published electron barriers of 13 contacts on GaN and AlN, it was 1.16 eV off (root mean square), though studies of n-type and p-type layers differ by more than that among themselves. Within one study, the difference between two contacts was 1.00 eV off, which is worse than the 0.42 eV of predicting none. AlGaN₂, BN, most compounds and interface energies are unchecked. That comparison came before the search was made to favour stoichiometric faces, and a rerun of most of its cases was still worse than predicting none. The calculated gaps of GaN and AlN are 3.15 and 5.61 eV, against a measured 3.43 (Liu et al., MRS Proceedings) and 6.02 (Physical Review B 82, 075208, 2010). So these values are this method's, and aren't known to be a real contact's.", "properties": {}}, "notes": ["on this polar face the barrier is rough, as the potential's slope in the semiconductor's middle is followed in a straight line to the face", "every interface is clean and at 0 K; the search lets the outer 3 to 4 Å of each crystal mix, which for a reactive metal can take up most or all of the contact, as that may be only 11 Å thick", "the search is short and can miss the lowest arrangement, and the barriers have no image lowering or band bending", "the k-mesh is shifted to leave out the zone's centre, so states at a band's very edge aren't sampled; a negative barrier means that the Fermi level lies in the band, and its size is rough", "VASP supplied the band edges' small steps from the k-mesh to the true extrema, and the spin–orbit shift", "in choosing the cells, any more or less N than a stoichiometric face has was priced at whichever end of the semiconductor's range of chemical potentials favours it least", "the search could add or remove outer atoms, so the element that meets the contact needn't be the one that usually ends this face"], "electron_barrier_eV": 1.04, "hole_barrier_eV": 2.11, "hse06_band_gap_eV": 3.15, "interface_energy_J_per_m2": 1.37, "interface_energy_with_no_reservoir_J_per_m2": 1.8, "values_are": "means over the cells", "cells_without_a_result": 0, "barrier_standard_error_eV": 0.19, "barrier_standard_error_is": "from the 0.27 eV by which such a contact's cells usually scatter", "chemical_potentials_against_the_elements_eV": {"Ga": -0.65, "N": -0.65, "Ir": -0.36, "P": -0.71}, "cells": [{"contact_face": "(100)", "contact_strains_percent": [-0.4, -4.2], "area_angstrom2": 44.0, "formula": "Ga45Ir24N45P15", "electron_barrier_eV": 1.15, "hole_barrier_eV": 2.01, "interface_energy_J_per_m2": 1.49, "rough_electron_barrier_at_the_opposite_face_eV": 1.46, "k_mesh": [6, 4, 1], "largest_force_eV_per_angstrom": 0.115, "relaxation_settled": true, "thickest_mixed_layer_angstrom": 0.0, "contact_atoms": 39, "contact_atoms_over_3.6_angstrom_from_the_semiconductors": 25, "structure_from_the_learned_potential": {"lattice_angstrom": [[0.0, 5.523, 0.0], [-7.971, -2.761, 0.0], [-2.755, -0.976, 36.421]], "species": ["P", "P", "P", "Ir", "Ir", "Ir", "Ir", "Ir", "Ir", "P", "P", "P", "N", "N", "N", "N", "N", "Ga", "Ga", "Ga", "Ga", "Ga", "N", "N", "N", "N", "N", "Ga", "Ga", "Ga", "Ga", "Ga", "N", "N", "N", "N", "N", "Ga", "Ga", "Ga", "Ga", "Ga", "N", "N", "N", "N", "N", "Ga", "Ga", "Ga", "Ga", "Ga", "N", "N", "N", "N", "N", "Ga", "Ga", "Ga", "Ga", "Ga", "N", "N", "N", "N", "N", "Ga", "Ga", "Ga", "Ga", "Ga", "N", "N", "N", "N", "N", "Ga", "Ga", "Ga", "Ga", "Ga", "N", "N", "N", "N", "N", "Ga", "Ga", "Ga", "Ga", "Ga", "N", "N", "N", "N", "N", "Ga", "Ga", "Ga", "Ga", "Ga", "P", "P", "P", "Ir", "Ir", "Ir", "Ir", "Ir", "Ir", "P", "P", "P", "Ir", "Ir", "Ir", "Ir", "Ir", "Ir", "P", "P", "P", "Ir", "Ir", "Ir", "Ir", "Ir", "Ir"], "cartesian_positions_angstrom": [[-3.18, 2.776, -15.327], [-5.975, 0.027, -15.018], [-0.39, 0.016, -15.009], [-1.863, 4.165, -13.838], [-4.498, -1.358, -13.877], [-4.495, 1.384, -13.855], [-1.863, 1.385, -13.835], [-7.165, -1.362, -13.459], [-7.164, 1.399, -13.457], [-3.187, 0.0, -12.547], [-5.53, 2.782, -12.425], [-0.828, 2.782, -12.406], [-3.19, -0.005, -10.834], [-4.92, 2.772, -10.791], [-1.445, 2.771, -10.776], [-7.954, -2.748, -10.525], [-6.388, 0.011, -10.525], [-3.185, 1.891, -10.209], [-4.856, -0.885, -10.067], [-1.516, 4.64, -10.067], [-7.856, -0.99, -9.941], [-6.484, 1.772, -9.95], [-3.186, 1.85, -8.244], [-4.752, -0.932, -8.12], [-1.621, 4.592, -8.119], [-0.012, 1.848, -8.007], [-6.359, 1.847, -8.013], [-6.362, -0.006, -7.439], [-0.01, 5.515, -7.439], [-3.186, 0.013, -7.489], [-4.762, 2.762, -7.465], [-1.61, 2.764, -7.465], [-6.367, -0.008, -5.491], [-3.187, 0.015, -5.538], [-4.766, 2.762, -5.517], [-0.007, -0.009, -5.491], [-1.609, 2.762, -5.517], [-0.003, 1.84, -4.871], [-4.773, -0.919, -4.867], [-6.371, 1.84, -4.87], [-1.601, 4.603, -4.867], [-3.187, 1.842, -4.859], [0.0, 1.841, -2.917], [-4.783, -0.92, -2.917], [-6.377, 1.841, -2.917], [-1.594, 4.602, -2.917], [-3.188, 1.841, -2.917], [-6.377, 0.0, -2.277], [-3.188, 0.0, -2.277], [-4.783, 2.761, -2.277], [0.0, 0.0, -2.277], [-1.594, 2.761, -2.277], [-6.377, 0.0, -0.32], [-3.188, 0.0, -0.32], [-4.783, 2.761, -0.32], [0.0, 0.0, -0.32], [-1.594, 2.761, -0.32], [0.0, 1.841, 0.32], [-4.783, -0.92, 0.32], [-6.377, 1.841, 0.32], [-1.594, 4.602, 0.32], [-3.188, 1.841, 0.32], [0.0, 1.841, 2.277], [-4.783, -0.92, 2.277], [-6.377, 1.841, 2.277], [-1.594, 4.602, 2.277], [-3.188, 1.841, 2.277], [-6.377, 0.0, 2.917], [-3.188, 0.0, 2.917], [-4.783, 2.761, 2.917], [0.0, 0.0, 2.917], [-1.594, 2.761, 2.917], [-6.377, -0.003, 4.878], [-3.185, -0.002, 4.887], [-4.781, 2.758, 4.876], [-0.006, -0.001, 4.872], [-1.6, 2.766, 4.88], [-0.007, 1.839, 5.492], [-4.781, -0.926, 5.501], [-6.381, 1.845, 5.488], [-1.589, 4.603, 5.521], [-3.188, 1.842, 5.508], [-4.787, -0.939, 7.471], [-1.578, 4.605, 7.502], [-3.188, 1.839, 7.482], [-6.39, 1.849, 7.443], [-0.013, 1.843, 7.447], [0.025, 0.031, 8.12], [-6.394, 0.01, 8.041], [-1.586, 2.754, 8.107], [-4.803, 2.732, 8.091], [-3.195, -0.009, 8.073], [0.046, 0.082, 10.095], [-6.391, 0.01, 9.961], [-1.594, 2.765, 10.092], [-4.827, 2.686, 10.073], [-3.219, -0.024, 10.059], [0.042, 1.947, 10.835], [-6.432, 1.758, 10.799], [-3.202, 1.828, 10.674], [-1.583, 4.649, 10.61], [-4.837, -0.971, 10.574], [-0.932, 4.718, 12.838], [-5.619, -1.072, 12.781], [-3.236, 1.819, 13.054], [-7.249, -2.311, 14.008], [-7.247, 0.453, 13.22], [-4.677, 0.446, 14.251], [-1.981, 0.442, 14.402], [-1.839, 3.193, 14.318], [-4.543, 3.201, 14.317], [-0.517, 1.806, 15.611], [-6.019, 1.816, 15.544], [-3.251, -0.969, 15.781], [-7.246, 0.437, 16.956], [-4.606, 3.153, 17.066], [-1.923, 0.427, 17.172], [-4.599, 0.426, 17.045], [-1.926, 3.166, 17.143], [-7.25, -2.337, 16.969], [-0.598, 4.549, 18.468], [-5.916, -0.952, 18.394], [-3.281, 1.798, 18.508], [-7.268, -2.329, 19.76], [-4.583, 0.396, 19.818], [-1.939, 3.187, 19.951], [-4.583, 3.201, 19.826], [-1.938, 0.421, 19.975], [-7.268, 0.392, 19.782]]}, "structure_relaxed_in_r2scan": {"lattice_angstrom": [[0.0, 5.523, 0.0], [-7.971, -2.761, 0.0], [-2.746, -0.924, 36.555]], "species": ["P", "P", "P", "Ir", "Ir", "Ir", "Ir", "Ir", "Ir", "P", "P", "P", "N", "N", "N", "N", "N", "Ga", "Ga", "Ga", "Ga", "Ga", "N", "N", "N", "N", "N", "Ga", "Ga", "Ga", "Ga", "Ga", "N", "N", "N", "N", "N", "Ga", "Ga", "Ga", "Ga", "Ga", "N", "N", "N", "N", "N", "Ga", "Ga", "Ga", "Ga", "Ga", "N", "N", "N", "N", "N", "Ga", "Ga", "Ga", "Ga", "Ga", "N", "N", "N", "N", "N", "Ga", "Ga", "Ga", "Ga", "Ga", "N", "N", "N", "N", "N", "Ga", "Ga", "Ga", "Ga", "Ga", "N", "N", "N", "N", "N", "Ga", "Ga", "Ga", "Ga", "Ga", "N", "N", "N", "N", "N", "Ga", "Ga", "Ga", "Ga", "Ga", "P", "P", "P", "Ir", "Ir", "Ir", "Ir", "Ir", "Ir", "P", "P", "P", "Ir", "Ir", "Ir", "Ir", "Ir", "Ir", "P", "P", "P", "Ir", "Ir", "Ir", "Ir", "Ir", "Ir"], "cartesian_positions_angstrom": [[-3.179, 2.745, -15.294], [-5.966, 0.062, -15.076], [-0.421, -0.038, -15.105], [-1.855, 4.142, -13.824], [-4.529, -1.362, -13.922], [-4.504, 1.384, -13.811], [-1.833, 1.363, -13.867], [-7.167, -1.366, -13.459], [-7.173, 1.397, -13.488], [-3.19, -0.016, -12.573], [-5.534, 2.797, -12.406], [-0.83, 2.757, -12.389], [-3.189, -0.01, -10.848], [-4.912, 2.785, -10.774], [-1.462, 2.764, -10.761], [-7.958, -2.744, -10.497], [-6.389, 0.016, -10.491], [-3.191, 1.882, -10.213], [-4.852, -0.88, -10.067], [-1.523, 4.636, -10.076], [-7.863, -0.983, -9.934], [-6.48, 1.782, -9.948], [-3.189, 1.845, -8.238], [-4.75, -0.932, -8.108], [-1.623, 4.59, -8.114], [-0.016, 1.849, -7.989], [-6.359, 1.851, -7.998], [-6.361, -0.004, -7.447], [-0.012, 5.515, -7.446], [-3.186, 0.012, -7.489], [-4.761, 2.762, -7.464], [-1.616, 2.763, -7.466], [-6.367, -0.008, -5.488], [-3.187, 0.016, -5.528], [-4.766, 2.764, -5.508], [-0.008, -0.009, -5.488], [-1.61, 2.764, -5.508], [-0.003, 1.839, -4.879], [-4.774, -0.918, -4.872], [-6.372, 1.839, -4.878], [-1.602, 4.604, -4.872], [-3.188, 1.843, -4.862], [0.0, 1.841, -2.917], [-4.783, -0.92, -2.917], [-6.377, 1.841, -2.917], [-1.594, 4.602, -2.917], [-3.188, 1.841, -2.917], [-6.377, 0.0, -2.277], [-3.188, 0.0, -2.277], [-4.783, 2.761, -2.277], [0.0, 0.0, -2.277], [-1.594, 2.761, -2.277], [-6.377, 0.0, -0.32], [-3.188, 0.0, -0.32], [-4.783, 2.761, -0.32], [0.0, 0.0, -0.32], [-1.594, 2.761, -0.32], [0.0, 1.841, 0.32], [-4.783, -0.92, 0.32], [-6.377, 1.841, 0.32], [-1.594, 4.602, 0.32], [-3.188, 1.841, 0.32], [0.0, 1.841, 2.277], [-4.783, -0.92, 2.277], [-6.377, 1.841, 2.277], [-1.594, 4.602, 2.277], [-3.188, 1.841, 2.277], [-6.377, 0.0, 2.917], [-3.188, 0.0, 2.917], [-4.783, 2.761, 2.917], [0.0, 0.0, 2.917], [-1.594, 2.761, 2.917], [-6.377, -0.006, 4.869], [-3.187, -0.003, 4.878], [-4.781, 2.755, 4.866], [-0.008, -0.004, 4.864], [-1.602, 2.764, 4.871], [-0.01, 1.837, 5.493], [-4.781, -0.931, 5.506], [-6.382, 1.844, 5.49], [-1.593, 4.6, 5.524], [-3.19, 1.838, 5.515], [-4.784, -0.947, 7.46], [-1.585, 4.601, 7.49], [-3.192, 1.833, 7.475], [-6.39, 1.846, 7.429], [-0.018, 1.84, 7.433], [0.022, 0.025, 8.12], [-6.394, 0.003, 8.037], [-1.59, 2.75, 8.119], [-4.806, 2.723, 8.109], [-3.198, -0.013, 8.094], [0.036, 0.076, 10.073], [-6.385, 0.003, 9.94], [-1.599, 2.764, 10.089], [-4.831, 2.678, 10.077], [-3.222, -0.024, 10.066], [0.049, 1.944, 10.817], [-6.454, 1.748, 10.812], [-3.205, 1.828, 10.703], [-1.581, 4.649, 10.629], [-4.844, -0.976, 10.589], [-0.95, 4.757, 12.847], [-5.586, -1.072, 12.792], [-3.229, 1.832, 13.091], [-7.239, -2.287, 13.998], [-7.233, 0.484, 13.133], [-4.696, 0.483, 14.263], [-1.961, 0.451, 14.468], [-1.819, 3.2, 14.301], [-4.547, 3.231, 14.387], [-0.491, 1.877, 15.63], [-6.008, 1.815, 15.618], [-3.244, -0.96, 15.796], [-7.239, 0.466, 17.077], [-4.599, 3.149, 17.164], [-1.915, 0.44, 17.277], [-4.591, 0.411, 17.065], [-1.917, 3.182, 17.115], [-7.25, -2.298, 16.961], [-0.598, 4.534, 18.532], [-5.921, -0.938, 18.489], [-3.262, 1.818, 18.56], [-7.249, -2.367, 19.786], [-4.585, 0.443, 19.872], [-1.938, 3.212, 19.949], [-4.584, 3.232, 19.949], [-1.921, 0.455, 20.112], [-7.263, 0.375, 19.952]]}}, {"contact_face": "(111)", "contact_strains_percent": [-6.1, -6.1], "area_angstrom2": 35.2, "formula": "Ga36Ir24N36P15", "electron_barrier_eV": 0.94, "hole_barrier_eV": 2.22, "interface_energy_J_per_m2": 1.25, "rough_electron_barrier_at_the_opposite_face_eV": 1.66, "k_mesh": [6, 6, 1], "largest_force_eV_per_angstrom": 0.075, "relaxation_settled": true, "thickest_mixed_layer_angstrom": 0.0, "contact_atoms": 39, "contact_atoms_over_3.6_angstrom_from_the_semiconductors": 29, "structure_from_the_learned_potential": {"lattice_angstrom": [[6.377, 0.0, 0.0], [-3.188, 5.523, 0.0], [-2.704, 0.879, 39.856]], "species": ["Ir", "Ir", "Ir", "Ir", "Ir", "P", "Ir", "P", "P", "N", "N", "N", "N", "Ga", "Ga", "Ga", "Ga", "N", "N", "N", "N", "Ga", "Ga", "Ga", "Ga", "N", "N", "N", "N", "Ga", "Ga", "Ga", "Ga", "N", "N", "N", "N", "Ga", "Ga", "Ga", "Ga", "N", "N", "N", "N", "Ga", "Ga", "Ga", "Ga", "N", "N", "N", "N", "Ga", "Ga", "Ga", "Ga", "N", "N", "N", "N", "Ga", "Ga", "Ga", "Ga", "N", "N", "N", "N", "Ga", "Ga", "Ga", "Ga", "N", "N", "N", "N", "Ga", "Ga", "Ga", "Ga", "P", "P", "Ir", "P", "Ir", "Ir", "Ir", "Ir", "Ir", "P", "P", "P", "Ir", "Ir", "Ir", "Ir", "Ir", "Ir", "P", "P", "P", "Ir", "Ir", "Ir", "Ir", "Ir", "Ir", "P", "P", "P"], "cartesian_positions_angstrom": [[1.135, 5.519, -15.416], [1.016, 1.709, -15.185], [-2.193, 3.792, -15.194], [3.26, 1.675, -13.557], [0.049, 3.85, -13.548], [1.668, 5.522, -13.224], [-2.486, 5.51, -12.841], [1.345, 2.291, -12.472], [-1.859, 3.217, -12.437], [1.551, 2.688, -10.778], [4.724, 2.835, -10.741], [0.076, -0.009, -10.694], [0.044, 5.511, -10.531], [1.619, 4.607, -10.126], [3.18, 1.784, -10.057], [-0.064, 1.81, -10.058], [-1.526, 4.676, -9.974], [1.628, 4.58, -8.13], [-0.021, 1.848, -8.121], [3.188, 1.863, -8.101], [-1.592, 4.6, -8.044], [0.031, 5.522, -7.49], [1.593, 2.765, -7.463], [3.186, 5.518, -7.454], [4.771, 2.769, -7.436], [-0.001, 0.004, -5.506], [4.783, 2.76, -5.497], [0.01, 5.523, -5.523], [1.59, 2.758, -5.513], [1.595, 4.602, -4.869], [3.187, 1.837, -4.869], [-1.587, 4.608, -4.874], [0.0, 1.841, -4.864], [1.594, 4.602, -2.917], [3.188, 1.841, -2.917], [-1.594, 4.602, -2.917], [0.0, 1.841, -2.917], [0.0, 0.0, -2.277], [4.783, 2.761, -2.277], [0.0, 5.522, -2.277], [1.594, 2.761, -2.277], [0.0, 0.0, -0.32], [4.783, 2.761, -0.32], [0.0, 5.522, -0.32], [1.594, 2.761, -0.32], [1.594, 4.602, 0.32], [3.188, 1.841, 0.32], [-1.594, 4.602, 0.32], [0.0, 1.841, 0.32], [1.594, 4.602, 2.277], [3.188, 1.841, 2.277], [-1.594, 4.602, 2.277], [0.0, 1.841, 2.277], [0.0, 0.0, 2.917], [4.783, 2.761, 2.917], [0.0, 5.522, 2.917], [1.594, 2.761, 2.917], [-0.002, 0.003, 4.882], [4.78, 2.757, 4.884], [-0.003, 5.521, 4.879], [1.595, 2.76, 4.878], [1.592, 4.601, 5.497], [3.184, 1.837, 5.507], [-1.596, 4.601, 5.497], [0.004, 1.845, 5.503], [1.59, 4.602, 7.46], [-1.604, 4.596, 7.461], [3.178, 1.829, 7.483], [0.011, 1.854, 7.481], [4.772, 2.757, 8.066], [3.179, 5.522, 8.063], [1.608, 2.784, 8.111], [-0.006, 5.5, 8.098], [6.36, 0.026, 10.018], [4.769, 2.738, 10.049], [-0.02, 5.464, 10.048], [1.618, 2.806, 10.129], [0.014, 1.856, 10.512], [-1.632, 4.589, 10.672], [3.182, 1.787, 10.69], [1.607, 4.672, 10.865], [-2.324, 4.486, 12.926], [3.409, 1.204, 12.963], [1.843, 5.102, 13.349], [0.73, 3.19, 13.492], [1.33, 0.996, 13.903], [-1.466, 2.627, 13.955], [3.664, 0.787, 15.578], [3.565, 4.548, 15.573], [0.54, 2.814, 15.76], [1.54, 4.588, 16.734], [1.527, 0.848, 16.445], [4.693, 2.705, 16.405], [5.798, 0.919, 17.446], [2.644, 2.669, 17.48], [-0.678, 4.545, 17.476], [1.519, 4.59, 19.173], [1.508, 0.874, 19.195], [4.732, 2.666, 19.22], [5.801, 0.885, 20.198], [2.591, 2.715, 20.056], [-0.629, 4.536, 20.08], [0.497, 2.745, 21.02], [3.644, 4.534, 21.001], [3.618, 0.859, 21.05], [5.823, 0.869, 22.734], [2.571, 2.796, 22.777], [-0.653, 4.476, 22.765], [0.448, 2.749, 23.792], [3.634, 4.517, 23.855], [3.675, 0.87, 23.473]]}, "structure_relaxed_in_r2scan": {"lattice_angstrom": [[6.377, 0.0, 0.0], [-3.188, 5.523, 0.0], [-2.722, 0.837, 39.944]], "species": ["Ir", "Ir", "Ir", "Ir", "Ir", "P", "Ir", "P", "P", "N", "N", "N", "N", "Ga", "Ga", "Ga", "Ga", "N", "N", "N", "N", "Ga", "Ga", "Ga", "Ga", "N", "N", "N", "N", "Ga", "Ga", "Ga", "Ga", "N", "N", "N", "N", "Ga", "Ga", "Ga", "Ga", "N", "N", "N", "N", "Ga", "Ga", "Ga", "Ga", "N", "N", "N", "N", "Ga", "Ga", "Ga", "Ga", "N", "N", "N", "N", "Ga", "Ga", "Ga", "Ga", "N", "N", "N", "N", "Ga", "Ga", "Ga", "Ga", "N", "N", "N", "N", "Ga", "Ga", "Ga", "Ga", "P", "P", "Ir", "P", "Ir", "Ir", "Ir", "Ir", "Ir", "P", "P", "P", "Ir", "Ir", "Ir", "Ir", "Ir", "Ir", "P", "P", "P", "Ir", "Ir", "Ir", "Ir", "Ir", "Ir", "P", "P", "P"], "cartesian_positions_angstrom": [[1.202, 5.564, -15.404], [1.025, 1.705, -15.197], [-2.183, 3.91, -15.187], [3.29, 1.745, -13.551], [0.085, 3.831, -13.55], [1.617, 5.549, -13.196], [-2.543, 5.527, -12.82], [1.351, 2.279, -12.476], [-1.827, 3.246, -12.434], [1.538, 2.672, -10.771], [4.716, 2.848, -10.732], [0.055, -0.011, -10.68], [0.034, 5.51, -10.523], [1.604, 4.598, -10.129], [3.175, 1.783, -10.07], [-0.079, 1.808, -10.06], [-1.542, 4.682, -9.974], [1.625, 4.572, -8.123], [-0.026, 1.845, -8.115], [3.186, 1.861, -8.099], [-1.595, 4.6, -8.034], [0.029, 5.52, -7.503], [1.591, 2.758, -7.466], [3.182, 5.514, -7.457], [4.767, 2.767, -7.439], [-0.005, 0.004, -5.501], [4.779, 2.76, -5.491], [0.008, 5.524, -5.522], [1.587, 2.757, -5.507], [1.59, 4.602, -4.876], [3.184, 1.836, -4.876], [-1.59, 4.609, -4.882], [-0.005, 1.841, -4.869], [1.594, 4.602, -2.917], [3.188, 1.841, -2.917], [-1.594, 4.602, -2.917], [0.0, 1.841, -2.917], [0.0, 0.0, -2.277], [4.783, 2.761, -2.277], [0.0, 5.522, -2.277], [1.594, 2.761, -2.277], [0.0, 0.0, -0.32], [4.783, 2.761, -0.32], [0.0, 5.522, -0.32], [1.594, 2.761, -0.32], [1.594, 4.602, 0.32], [3.188, 1.841, 0.32], [-1.594, 4.602, 0.32], [0.0, 1.841, 0.32], [1.594, 4.602, 2.277], [3.188, 1.841, 2.277], [-1.594, 4.602, 2.277], [0.0, 1.841, 2.277], [0.0, 0.0, 2.917], [4.783, 2.761, 2.917], [0.0, 5.522, 2.917], [1.594, 2.761, 2.917], [-0.008, -0.001, 4.873], [4.773, 2.754, 4.874], [-0.009, 5.518, 4.873], [1.59, 2.758, 4.869], [1.585, 4.596, 5.503], [3.177, 1.834, 5.513], [-1.604, 4.595, 5.503], [-0.003, 1.842, 5.506], [1.583, 4.59, 7.454], [-1.613, 4.582, 7.454], [3.172, 1.82, 7.474], [0.004, 1.845, 7.462], [4.77, 2.742, 8.085], [3.171, 5.518, 8.073], [1.596, 2.767, 8.124], [-0.015, 5.489, 8.106], [6.347, 0.016, 10.01], [4.764, 2.718, 10.049], [-0.035, 5.45, 10.043], [1.605, 2.78, 10.115], [0.005, 1.836, 10.598], [-1.652, 4.571, 10.676], [3.176, 1.769, 10.703], [1.595, 4.651, 10.852], [-2.306, 4.503, 12.931], [3.429, 1.218, 12.979], [1.834, 5.069, 13.338], [0.724, 3.179, 13.454], [1.341, 1.018, 13.858], [-1.446, 2.646, 13.917], [3.705, 0.772, 15.56], [3.562, 4.566, 15.557], [0.614, 2.916, 15.728], [1.58, 4.626, 16.832], [1.552, 0.893, 16.365], [4.746, 2.729, 16.335], [5.855, 0.979, 17.399], [2.701, 2.666, 17.475], [-0.682, 4.579, 17.478], [1.57, 4.656, 19.196], [1.476, 0.897, 19.235], [4.779, 2.624, 19.245], [5.829, 0.904, 20.373], [2.614, 2.724, 20.002], [-0.614, 4.554, 20.004], [0.532, 2.816, 21.024], [3.679, 4.505, 21.013], [3.604, 0.86, 21.074], [5.871, 0.889, 22.788], [2.554, 2.829, 22.848], [-0.651, 4.448, 22.851], [0.469, 2.764, 23.945], [3.64, 4.526, 23.954], [3.67, 0.878, 23.44]]}}], "notes_on_the_results": {"notes": ["the search could add or remove atoms at the chemical potentials given, as if from a reservoir, and the interface energy includes what that gained; had the two crystals been their only source, with pure elements left over, the same cells would give 1.80 J/m², or less if those elements reacted in turn"]}, "run_times": ["structure search with the learned potential PET-MAD, 2 runs (111 to 129 atoms): 637 to 696 s each on 16 vCPUs (AMD EPYC).", "r²SCAN relaxation in our DFT code, 2 runs (111 to 129 atoms): 100 to 254 s each on 16 vCPUs (AMD EPYC).", "r²SCAN single point in our DFT code (129 atoms): 736 s on 16 vCPUs (AMD EPYC).", "r²SCAN single point in our DFT code (111 atoms): 274 s on 16 vCPUs (AMD EPYC)."]}